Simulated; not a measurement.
{"formula": "La2ScRh4Sb3", "space_group": "P-4m2", "property": "orbital make-up of the electronic states", "method": {"name": "r²SCAN, with Löwdin's projections of the states", "program": "our DFT code", "known_error": "In our tests on 61 crystals, our DFT code and VASP agreed within 0.05 eV on a centre and 1 point on a share nine times in ten, but another choice of orbitals often changes a share by 10 to 60% of itself, and typically moves a centre by 0.1 eV, or by 0.3 for an early metal's d and 0.7 for a metal's p."}, "notes": ["Our DFT code projects the states on free atoms' orbitals, made orthogonal by Löwdin's method, and our own script averages over energy, so counts and shares are approximate.", "A shell's centre is the mean energy of the middle 80% of its filled states, over all its element's atoms, and its marks are the means around their 10% and 90% points. Its count includes its share of the bonds, so a formally empty shell has one too.", "Energies are from the Fermi level, and states are counted down to −12 eV, or −17 for La 5d, Sc 3d, Sb 5s and Sb 5p. A shell may have gaps between its marks, so its centre is a mean and needn't be a level. Weight in a distant band can pull a mark far out, and the centre too.", "Densities of states are of both spins, and are converged to about 5%, except beside narrow peaks and in dips. Those at the Fermi level are averaged over about 0.1 eV, so beside a steep edge they take in its tail.", "The rest of the states lies in shells that aren't named, such as most elements' outer s, or in no orbital, as between the atoms. Most metals' empty p shells aren't projected on, so their neighbours' counts and shares take in part of that weight.", "The d shells of La and Sc are wide enough to take in part of the neighbours' states, so their weight in the filled states and at the Fermi level can be too high.", "The f shell of La is empty in the free atom, so its count is mixed in from other states, and its weight in the filled states and at the Fermi level depends much on the projection.", "These states are calculated without spin–orbit coupling, which would split Sb 5p.", "The remaining notes are on the crystal's structure and ground state.", "The magnetic orders were compared without spin–orbit coupling, which is strong on Rh, and can change which is lowest."], "caution": "The crystal's structure or ground state is in some doubt; see the notes after the results.", "values": {"filled_shells": {"La 5d": {"electrons_per_atom": 2.1, "centre_eV": -2.4, "lower_mark_eV": null, "upper_mark_eV": -0.3}, "La 4f": {"electrons_per_atom": 0.2, "centre_eV": -1.83, "lower_mark_eV": -4.5, "upper_mark_eV": -0.2}, "Sc 3d": {"electrons_per_atom": 1.8, "centre_eV": -2.26, "lower_mark_eV": -5.0, "upper_mark_eV": -0.3}, "Rh 4d": {"electrons_per_atom": 8.5, "centre_eV": -2.62, "lower_mark_eV": -4.4, "upper_mark_eV": -1.2}, "Sb 5s": {"electrons_per_atom": 1.5, "centre_eV": -10.27, "lower_mark_eV": -10.7, "upper_mark_eV": -7.0}, "Sb 5p": {"electrons_per_atom": 3.4, "centre_eV": -3.78, "lower_mark_eV": -5.3, "upper_mark_eV": -0.8}}, "states_at_the_fermi_level_per_eV_per_atom": 0.63, "mean_states_per_eV_per_atom_in_ranges_from_the_fermi_level": {"−1.5 to 0 eV": 0.61, "−0.3 to 0 eV": 0.58, "0 to 0.3 eV": 0.67, "0 to 1.5 eV": 0.53}, "shares_at_the_fermi_level_percent": {"Rh 4d": 32, "La 5d": 24, "Sb 5p": 18, "Sc 3d": 12, "La 4f": 3, "Sb 5s": 1, "the rest": 9}, "states_at_the_fermi_level_per_eV_per_atom_of_its_element": {"La 5d": 0.76, "La 4f": 0.089, "Sc 3d": 0.79, "Rh 4d": 0.51, "Sb 5s": 0.025, "Sb 5p": 0.37}}, "structure": {"cell": {"a": 4.43, "c": 11.002}, "sites": [["La", "2g", 0, 0.5, 0.2606], ["Sc", "1a", 0, 0, 0], ["Rh", "1c", 0.5, 0.5, 0.5], ["Rh", "1d", 0, 0, 0.5], ["Rh", "2g", 0, 0.5, 0.865], ["Sb", "1b", 0.5, 0.5, 0], ["Sb", "2g", 0, 0.5, 0.63]], "relaxed_in": "r²SCAN", "starting_structure": "a calculated one from the Alexandria database"}, "ground_state": {"method": "r²SCAN", "program": "our DFT code", "energy_above_hull_meV_per_atom": 44, "magnetic_order": "antiferromagnetic", "kind_of_order_is_decided_in_this_method": false}, "notes_on_the_results": {"notes": ["Part of La 5d lies far down, among the s bands, which pull its lower mark down to −6.9 eV, so that isn't given as a value.", "Within 1.5 eV of the Fermi level the density of states, per eV and atom and averaged over about 0.1 eV, is highest (0.83) at −0.60 eV. Within 1.5 eV of the Fermi level it is lowest (0.25) at +1.00 eV.", "The remaining notes are on the crystal's structure and ground state.", "The magnetic order is undecided, since the lowest states are too close to rank with confidence. DFT often gives a metal weak moments that the real one lacks, so this one's may not be real."]}, "run_times": {"this_property": ["Our DFT code, r²SCAN single point with density of states (20 atoms, 192 k-points, 675-point k-mesh for the density of states, spin-polarised): 2.3 min on 16 vCPUs (AMD EPYC)."]}}